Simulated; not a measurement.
{"formula": "Hg2GeI6", "space_group": "C2/m", "property": "relaxed structure and formation energy", "method": {"name": "r²SCAN+rVV10", "program": "dft", "known_error": "On layered crystals in our tests, it missed measured formation enthalpies by 0.08 eV per atom and volumes by 1.9% on average. Its competing phases and elements may have used any of our builds. Put on one zero, their energies agreed within 0.13 meV per atom in nine of ten, but about one magnetic run in fifty ended in another state."}, "notes": ["The values with spin–orbit coupling rest on a further run, with no atom moved. All the others leave it out.", "The hull is built from a list of measured and predicted phases of these elements, in the same method. Most of those were relaxed by a learned potential and then loosely by DFT, which in a few left the potential's cell as it was.", "A label such as I1 counts that element's sites, in the structure's order.", "Our list of phases has no other structure of this formula, so none was compared.", "The gap of a halide in r²SCAN+rVV10 is typically 25 to 35% too narrow, by our tests.", "With spin–orbit coupling a gap in r²SCAN+rVV10 is usually too narrow, so it needn't be nearer the real one than the gap without."], "values": {"formation_energy_eV_per_atom": -0.288, "energy_above_hull_meV_per_atom": 35, "cohesive_energy_eV_per_atom": 1.87, "band_gap_eV": 1.84, "gap_is_direct": false, "least_direct_gap_eV": 1.99, "density_g_per_cm3": 5.96, "volume_Å3_per_atom": 38.27, "magnetic_order": "none", "formation_energy_with_spin_orbit_eV_per_atom": -0.285, "band_gap_with_spin_orbit_eV": 1.7, "least_direct_gap_with_spin_orbit_eV": 1.78, "dimensions_of_bonding": 2, "is_polar": false, "nearest_neighbours_Å": {"Hg–I": 2.75, "Ge–I": 2.97}, "neighbours": {"Hg": "4 I (1 at 2.75, 2 at 2.83 and 1 at 2.91 Å) [HgI₄ tetrahedron, angles 101 to 116°]", "Ge": "6 I (2 at 2.97 and 4 at 3.03 Å) [GeI₆ octahedron]", "I1": "1 Hg at 2.75 Å and 1 Ge at 2.97 Å (Hg–I–Ge 114°)", "I2": "2 Hg at 2.83 Å (101° apart)", "I3": "1 Hg at 2.91 Å and 2 Ge at 3.03 Å"}, "lowest_mixture_of_other_formulas": [{"formula": "HgI2", "space_group": "Cmc2_1", "share_of_atoms": 0.667, "formation_energy_eV_per_atom": -0.332, "structure_is_from": "the Materials Project"}, {"formula": "GeI2", "space_group": "R-3m", "share_of_atoms": 0.333, "formation_energy_eV_per_atom": -0.307, "structure_is_from": "the Materials Project"}], "energy_above_that_mixture_meV_per_atom": 35}, "structure": {"cell": {"a": 14.452, "b": 4.366, "c": 12.112, "beta": 115.65}, "sites": [["Hg", "4i", 0.1542, 0, 0.7191], ["Ge", "2a", 0, 0, 0], ["I", "4i", 0.0269, 0, 0.2578], ["I", "4i", 0.3307, 0, 0.4205], ["I", "4i", 0.3414, 0, 0.9473]], "relaxed_in": "r²SCAN+rVV10", "before_relaxation": {"source": "a calculated one from the Alexandria database", "space_group": "C2/m", "cell": {"a": 14.748, "b": 4.478, "c": 12.86, "beta": 114.02}, "sites": [["Hg", "4i", 0.1635, 0, 0.728], ["Ge", "2a", 0, 0, 0], ["I", "4i", 0.0127, 0, 0.2405], ["I", "4i", 0.3194, 0, 0.402], ["I", "4i", 0.3453, 0, 0.9436]]}}, "notes_on_the_results": {"notes": ["DFT reaches this structure both by itself and after a learned potential has taken the relaxation's first steps. No distortion of lower symmetry was looked for, except any that an order of spins or orbitals brings, so the crystal may be unstable against one.", "Through its 4 I, Hg shares corners with 2 Hg (Hg–I–Hg 101°) and 3 Ge. Through its 6 I, Ge shares edges with 2 Ge, and corners with 6 Hg.", "The strongest bonds, judged by their lengths, form layers, and the shortest contact between those is I–I at 4.15 Å.", "The formation energy is relative to solid Hg, diamond Ge and solid I₂.", "No moments survive from a start with parallel spins.", "The band gap is indirect, from a point near k = (0.1, 0.23, 0.12) to a point near k = (0.59, 0, −0.41). The least direct gap lies at a point near k = (0.56, 0, −0.5). Here k is in the reciprocal axes of the conventional cell."]}, "run_times": {"relaxation_and_ground_state": ["The learned potential PET-MAD, first guess at the structure, which DFT may not use (9 atoms): 9 s on 4 vCPUs (AMD EPYC).", "r²SCAN+rVV10 single point, 3 runs (9 atoms): from 7 s (24 k-points) to 16 s (30 k-points, spin-polarised) on 4 vCPUs (Intel Xeon), summing to 38 s.", "r²SCAN+rVV10 relaxation, 3 runs (9 atoms): from 10 s (120 k-points, 2 steps) to 16 s (30 k-points, 7 steps) on 16 vCPUs (Intel Xeon), summing to 41 s.", "r²SCAN+rVV10 relaxation (9 atoms, 24 k-points, 5 steps): 15 s on 4 vCPUs (Intel Xeon).", "r²SCAN+rVV10 single point with band energies, 3 runs (9 atoms, 36 k-points): from 13 s (bands at 52 k-points) to 17 s (bands at 37 k-points) on 16 vCPUs (Intel Xeon), summing to 45 s.", "r²SCAN+rVV10+SOC single point with band energies, 2 runs (9 atoms, 24 k-points): 15 s (bands at 12 k-points) and 19 s (with a search for the band edges over many further k-points) on 16 vCPUs (Intel Xeon).", "Together these used 36 vCPU-minutes."]}}